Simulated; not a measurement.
{"step": "Ge–H + H′₂ → Ge–H′ + HH′", "site": "a dangling bond on Ge, backed by three Ge", "place": "1.5 Å into the Ge from interface 2, Ge(001) under GeO₂", "stack": "GeO₂ on Ge(001)", "series": ["a molecule that takes the H off one passivated site (at H101, a dangling bond on Ge, backed by three Ge) in a stack of GeO₂ on Ge(001), by the molecule", "the step X–H + H′₂ → X–H′ + HH′ (X is the site's own atom), at the dangling bonds in a stack of GeO₂ on Ge(001)"], "model": "The clean cell has 193 atoms and is 11.4 × 11.4 Å in the plane. It repeats 18 Å of Ge and 11 Å of amorphous GeO₂, with no vacuum. In the plane the Ge has r²SCAN's lattice constant (a = 5.677 Å). The film is one small, fully bonded network of about 3.6 g/cm³, which stands in for the glass. The channel's atoms with one, two and three bonds to O number 4, 4 and 0 at interface 1, and 1, 4 and 3 at interface 2. The cell is one of 48 networks that were annealed by switching bonds under a model of springs, with six H atoms on chosen sorts of site. The learned potential PET-MAD relaxed the lowest, and r²SCAN chose among eight for a low energy, a clean gap, a small field in the channel and a usual density. The cell was aged until 47 anneals and pushes with PET-MAD proposed nothing that r²SCAN put 0.01 eV lower. r²SCAN then relaxed its atoms and its period. A real interface has many local structures, and this is only one.", "method": "Plane-wave PAW DFT in our DFT code, with waves that fade out about a cutoff of 510 eV and end at 561, the one k-point (¼, ¼, ¼) and 0.01 eV of Gaussian smearing. A model of springs sketched routes for this step, with its possible partners and the sides from which they meet. A learned potential followed those, and proposed 4 routes. The meta-GGA r²SCAN took a single point at each one's top, and relaxed the ends of the lowest 2, with all atoms free in a fixed lattice. It ran a climbing-image nudged elastic band of five inner images on 2 of them, and the one with about the lowest top is given, with a preference for the named bonds and for low ends. The screened hybrid HSE06 then relaxed that route's ends and band again. The values in the double range-separated hybrid HISS are single points on HSE06's structures. The values in r²SCAN+rVV10 and the GGA RPBE are single points on r²SCAN's structures. The periodic images of each stage's fitted dipole are removed by this study's own model of layered dielectrics. Every functional's start, top and end were solved with a search for lower electronic states. This is one step at one site of one model, and another mechanism can be lower. The energies have no vibrations, tunnelling or temperature.", "known_errors": "Against 10 measured activation energies of H₂'s reaction with dangling bonds and of the H's loss, with zero-point terms, HSE06 was 0.35 eV off on average (16% of their size). That missed our marks, but beat predicting no change between like cases. The others' mean misses were: HISS 0.36 eV (17%), r²SCAN 0.39 eV (18%). At the Si and Ge of a channel, its barriers counted from H₂ in the gas were on average 0.33 eV too low (21%), and its energies to free an H atom 0.48 eV too high (18%). Some of the measured barriers count from H₂ dissolved in the oxide, which could move that first error by 0.1 eV (6%) either way. Those are all in Si, SiGe, SiC or SiO₂, and no other material's, passivant's or step's energy was checked. In 162 cases drawn at random, a wider search from another seed found a top over 0.1 eV lower in r²SCAN for 11, by up to 1.05 eV (65% of its barrier). In 124 cases, VASP's r²SCAN barrier on the same structures differed by 0.01 eV on average (0.9%).", "notes": ["In HSE06 the path passes a well of at least 0.22 eV, so it is more than one step, and only one of its tops was climbed."], "conventions": "The reaction energy is the end's less the start's. Each is this route's own local minimum, with the reactants or the products side by side, and their lowest form can lie well under it. Atoms keep their numbers in the clean stack, but for added ones and the site's own H, which follow those, and z runs across the layers. Each near atom is given in one periodic image, so a bond may cross the cell's edge. An IAO charge is an atom's charge in our DFT code's intrinsic atomic orbitals.", "bonds_in_HSE06": {"broken": ["Ge6–H194", "H195–H196"], "formed": ["Ge6–H195", "H194–H196"]}, "barrier_eV": {"HSE06": 1.92, "HISS": 2.2, "r²SCAN": 1.85, "r²SCAN+rVV10": 1.84, "RPBE": 1.66}, "reverse_barrier_eV": {"HSE06": 1.9, "HISS": 2.2, "r²SCAN": 1.84, "r²SCAN+rVV10": 1.83, "RPBE": 1.64}, "reaction_energy_eV": {"HSE06": 0.01, "HISS": 0.01, "r²SCAN": 0.01, "r²SCAN+rVV10": 0.01, "RPBE": 0.02}, "eV over the neutral passivated site alone and H₂ in the gas": {"start": {"HSE06": 0.31, "HISS": 0.25, "r²SCAN": 0.22, "r²SCAN+rVV10": 0.12, "RPBE": 0.61}, "top": {"HSE06": 2.23, "HISS": 2.45, "r²SCAN": 2.08, "r²SCAN+rVV10": 1.96, "RPBE": 2.27}, "end": {"HSE06": 0.32, "HISS": 0.25, "r²SCAN": 0.23, "r²SCAN+rVV10": 0.13, "RPBE": 0.63}}, "agreement_of_the_functionals": {"spread_of_the_barrier": "0.54 eV, or 28% of HSE06's barrier", "all_give_the_reaction_energy_one_sign": true}, "paths": {"HSE06": {"distance_along_it_angstrom": [0.0, 1.55, 2.77, 4.7, 6.41, 8.15, 9.71], "uncorrected_energy_eV": [0.0, 0.72, 0.5, 0.71, 1.92, 0.08, 0.01], "lengths_angstrom": {"Ge6–H194": [1.53, 1.78, 2.19, 2.21, 2.9, 2.82, 3.26], "Ge6–H195": [2.8, 3.1, 2.64, 2.51, 1.71, 1.53, 1.53], "H194–H196": [3.01, 2.55, 2.7, 2.34, 1.04, 0.74, 0.74], "H195–H196": [0.74, 0.74, 0.75, 0.75, 1.08, 2.65, 2.6]}}, "r²SCAN": {"distance_along_it_angstrom": [0.0, 1.44, 2.35, 4.06, 5.87, 8.06, 8.91], "uncorrected_energy_eV": [0.0, 0.68, 0.51, 0.69, 1.86, 0.02, 0.01], "lengths_angstrom": {"Ge6–H194": [1.53, 1.79, 2.16, 2.2, 2.91, 3.51, 3.27], "Ge6–H195": [2.8, 2.93, 2.69, 2.55, 1.73, 1.53, 1.53], "H194–H196": [3.0, 2.64, 2.75, 2.35, 0.99, 0.74, 0.74], "H195–H196": [0.74, 0.74, 0.74, 0.74, 1.05, 2.31, 2.59]}}}, "hydrogen's_vibrations_in_r²SCAN": {"moving_atoms_with_all_others_held": ["H194", "H195", "H196"], "harmonic_modes_per_cm": {"start": [213, 290, 362, 448, 491, 555, 617, 2095, 4389], "top": ["1477i", 267, 805, 969, 1052, 1259, 1372, 1508, 1847], "end": [121, 262, 362, 458, 521, 554, 601, 2103, 4408]}, "zero_point_energy_to_add_eV": {"barrier": {"H": -0.024, "D": -0.017}, "reverse_barrier": {"H": -0.019, "D": -0.014}, "reaction_energy": {"H": -0.004, "D": -0.003}}}, "rates": {"about": "Estimates as (kT/h) exp(−barrier/kT), with any zero-point term above, and with no entropy or tunnelling. They are for atoms that already lie as at that end, so the supply of a reactant isn't in them. A barrier under 0.15 eV has none, nor has a path with no top between its ends, or an end that is held or that lies over a dip. The isotope ratio is from the harmonic partition functions of the modes above. An error of 0.1 eV is a factor of 18 at 125 °C, and of 6 at 400 °C.", "forward at 125 °C": {"log10_per_second": {"HSE06": -11.1, "HISS": -14.6, "r²SCAN": -10.2, "r²SCAN+rVV10": -10.1, "RPBE": -7.8}, "spread_in_decades": 6.8, "rate_over_that_with_D_for_every_moving_H": 2.5}, "forward at 400 °C": {"log10_per_second": {"HSE06": -1.0, "HISS": -3.1, "r²SCAN": -0.5, "r²SCAN+rVV10": -0.4, "RPBE": 0.9}, "spread_in_decades": 4.0, "rate_over_that_with_D_for_every_moving_H": 2.3}, "reverse at 125 °C": {"log10_per_second": {"HSE06": -10.9, "HISS": -14.7, "r²SCAN": -10.1, "r²SCAN+rVV10": -10.0, "RPBE": -7.6}, "spread_in_decades": 7.1, "rate_over_that_with_D_for_every_moving_H": 2.6}, "reverse at 400 °C": {"log10_per_second": {"HSE06": -0.9, "HISS": -3.2, "r²SCAN": -0.5, "r²SCAN+rVV10": -0.4, "RPBE": 1.0}, "spread_in_decades": 4.2, "rate_over_that_with_D_for_every_moving_H": 2.3}}, "electrons_in_HSE06": {"gap of Ge, eV": 0.67, "start": {"iao_charges": {"H194": -0.04, "H195": -0.04, "H196": 0.05, "Ge6": -0.02}}, "top": {"iao_charges": {"H194": 0.27, "H195": 0.04, "H196": -0.18, "Ge6": -0.21}, "localised orbitals over the valence edge of Ge": [{"eV": -0.73, "spin": "both", "filling": 1.0, "largest_shares": {"Ge6": 0.1, "H196": 0.07, "H195": 0.06, "Ge16": 0.03}}]}, "end": {"iao_charges": {"H194": -0.03, "H195": -0.04, "H196": 0.03, "Ge6": -0.01}}}, "ends_in_HSE06": {"start": [{"atom": "H194", "bonds_angstrom": {"Ge6": 1.531}}, {"atom": "H195", "bonds_angstrom": {"H196": 0.744}}, {"atom": "H196", "bonds_angstrom": {"H195": 0.744}}, {"atom": "Ge6", "bonds_angstrom": {"H194": 1.531, "Ge16": 2.416, "Ge100": 2.423, "Ge9": 2.431}, "bond_angles_degrees": [104.2, 105.2, 107.9, 108.3, 111.4, 118.8]}], "end": [{"atom": "H194", "bonds_angstrom": {"H196": 0.742}}, {"atom": "H195", "bonds_angstrom": {"Ge6": 1.53}}, {"atom": "H196", "bonds_angstrom": {"H194": 0.742}}, {"atom": "Ge6", "bonds_angstrom": {"H195": 1.53, "Ge16": 2.416, "Ge100": 2.419, "Ge9": 2.432}, "bond_angles_degrees": [104.6, 105.7, 108.0, 108.3, 111.0, 118.3]}]}, "near_atoms_in_HSE06_angstrom": {"start": {"H196": [-1.26, -0.11, -1.13], "H194": [0.64, -1.43, 0.78], "H195": [-0.92, -0.53, -0.62], "O168": [1.29, -1.34, -1.64], "O174": [-2.03, 1.53, 0.63], "Ge128": [2.13, 0.19, -1.39], "Ge6": [-0.35, -2.47, 1.31], "O178": [0.87, 1.31, -1.88], "Ge8": [-0.76, 2.69, 1.12], "Ge3": [2.86, 0.61, 1.07], "Ge7": [-3.09, 0.31, 1.43], "Ge16": [-1.79, -1.2, 2.79], "Ge116": [0.23, -2.12, -2.81], "Ge100": [-1.69, -3.24, -0.55], "O176": [-3.09, -2.3, -1.03], "O191": [-2.26, 1.2, -2.82], "O149": [-0.67, -3.37, -1.98], "O153": [-0.95, -1.16, -3.67], "Ge111": [-4.1, -1.03, -0.34], "Ge110": [-1.75, 0.29, -4.23], "Ge113": [-3.9, 1.56, -2.3], "O173": [-4.55, 0.13, -1.57], "Ge9": [0.99, -4.08, 2.54], "O160": [-2.3, -4.87, -0.22]}, "top, those over 0.1 Å from the start": {"H196": [0.0, 0.0, 0.0], "H194": [0.3, -0.53, -0.84], "H195": [0.12, -0.92, 0.56], "O168": [0.95, -1.05, -1.66], "Ge128": [2.26, 0.3, -1.42], "Ge6": [-0.27, -2.42, 1.29], "O178": [1.23, 1.52, -2.13], "Ge116": [0.11, -2.13, -2.86], "O176": [-2.88, -2.09, -1.09], "O191": [-2.33, 1.11, -2.83], "O153": [-1.07, -1.25, -3.78], "O173": [-4.63, 0.14, -1.51], "O160": [-2.46, -4.82, -0.3]}, "end, those over 0.1 Å from the start": {"H196": [-1.01, -0.13, -0.76], "H194": [-1.44, -0.6, -1.14], "H195": [0.64, -1.42, 0.77]}}, "other_routes_in_r²SCAN": ["Its top lies 0.18 eV under the given one's, and in it O168–H195 also forms and Ge6–H195 doesn't change as named."], "run_times": ["r²SCAN relaxation in our DFT code (193 atoms): 119 s on 16 vCPUs (AMD EPYC).", "r²SCAN single point with a search for lower states in our DFT code, 4 runs (193 to 195 atoms): 159 to 403 s each on 16 vCPUs (AMD EPYC, Intel Xeon).", "sketches of the reaction's routes from a model of springs: 4 s on 2 vCPUs (AMD EPYC).", "searches for saddles and their ends with a learned potential, and not DFT (195 atoms): 46 s on one shared H100.", "r²SCAN single point in our DFT code, 4 runs (195 atoms): 84 to 125 s each on 16 vCPUs (AMD EPYC, Intel Xeon, Intel Xeon Platinum 8488C).", "r²SCAN relaxation of a reaction's end in our DFT code, 4 runs (195 atoms): 148 to 560 s each on 16 vCPUs (AMD EPYC, AMD EPYC 9755, Intel Xeon).", "r²SCAN elastic band in our DFT code, 2 runs (195 atoms): 971 to 3,631 s each on 32 vCPUs (AMD EPYC, Intel Xeon).", "HSE06 relaxation in our DFT code (193 atoms): 317 s on 32 vCPUs (AMD EPYC).", "HSE06 single point with a search for lower states in our DFT code (193 atoms): 48 s on one H200.", "HSE06 relaxation of a reaction's end in our DFT code, 2 runs (195 atoms): 231 to 248 s each on 32 vCPUs (AMD EPYC).", "HSE06 elastic band in our DFT code (195 atoms): 5,083 s on 32 vCPUs (AMD EPYC).", "HSE06 single point with a search for lower states in our DFT code, 3 runs (195 atoms): 798 to 1,107 s each on 32 vCPUs (AMD EPYC, Intel Xeon).", "HISS single point with a search for lower states in our DFT code, 3 runs (195 atoms): 721 to 1,595 s each on 32 vCPUs (AMD EPYC, Intel Xeon).", "HISS single point with a search for lower states in our DFT code (193 atoms): 60 s on one H200.", "RPBE single point with a search for lower states in our DFT code, 4 runs (193 to 195 atoms): 126 to 341 s each on 16 vCPUs (AMD EPYC, Intel Xeon).", "r²SCAN+rVV10 single point with a search for lower states in our DFT code, 4 runs (193 to 195 atoms): 278 to 367 s each on 16 vCPUs (AMD EPYC, Intel Xeon).", "r²SCAN displacements of hydrogen in our DFT code, 3 runs (195 atoms): 695 to 1,816 s each on 16 vCPUs (AMD EPYC, Intel Xeon)."]}